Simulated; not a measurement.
{"formula": "NiAuZn6", "space_group": "P4/mmm", "property": "electric field gradients and quadrupole couplings", "method": {"name": "r²SCAN", "program": "dft", "known_error": "These runs use's own PAW data, which differ from the ground state's."}, "notes": ["The gradients are for atoms at rest. Vzz is the tensor's principal value of largest size. A coupling is the size of eQVzz/h, for the isotope's tabulated quadrupole moment Q (Stone, IAEA, INDC(NDS)-0833, 2021). A site's number counts its element's sites in the structure's order.", "Spin–orbit coupling is left out, which can move the gradients at and beside Au. In our tests it moved some heavy elements' by next to nothing, and Bi's in Bi₂Se₃ by over half."], "caution": "Some of these results are doubtful; see the notes after them.", "structure": {"cell": {"a": 3.791, "c": 7.625}, "sites": [["Ni", "1a", 0, 0, 0], ["Au", "1b", 0, 0, 0.5], ["Zn", "1c", 0.5, 0.5, 0], ["Zn", "1d", 0.5, 0.5, 0.5], ["Zn", "4i", 0, 0.5, 0.2325]], "relaxed_in": "r²SCAN", "starting_structure": "a calculated one from the Alexandria database"}, "values": {"sites": {"Ni": {"Vzz_1e21_V_per_m2": null}, "Au": {"Vzz_1e21_V_per_m2": 0.46, "asymmetry": 0.0, "Vzz_axis": "along c", "isotope": "197Au", "quadrupole_coupling_size_MHz": 6.11, "highest_NQR_line_MHz": 3.05}, "Zn1": {"Vzz_1e21_V_per_m2": 1.74, "asymmetry": 0.0, "isotope": "67Zn", "quadrupole_coupling_size_MHz": 5.14, "highest_NQR_line_MHz": 1.54}, "Zn2": {"Vzz_1e21_V_per_m2": 1.69, "asymmetry": 0.0, "isotope": "67Zn", "quadrupole_coupling_size_MHz": 4.98, "highest_NQR_line_MHz": 1.5}, "Zn3": {"Vzz_1e21_V_per_m2": 1.12, "asymmetry": 0.56, "isotope": "67Zn", "quadrupole_coupling_size_MHz": 3.3, "highest_NQR_line_MHz": 0.938}}}, "ground_state": {"method": "r²SCAN", "program": "dft", "energy_above_hull_meV_per_atom": 49, "magnetic_order": "none"}, "notes_on_the_results": {"notes": ["In 10²¹ V/m², Vzz comes out as +0.16 (asymmetry 0.00) at Ni. That isn't given as a value, since it changes much with the k-points.", "By Löwdin's projections in the DFT code, Au's d orbitals hold 9.76 electrons, and dxy + dx²−y² − (dxz + dyz)/2 − dz² is −0.01, with z along the axis of Vzz. These counts move charge from anions to cations, so they compare only between sites with like neighbours, and to about 0.03 electron. A positive imbalance makes Vzz more positive, but uneven p orbitals, which aren't counted, often outweigh it.", "The gradient at Au is less sure than the known error says. Those of linear gold(I) were 11 to 38% too small, and those of square-planar gold(III) up to 1.9 mm/s off, most of all where the measured one is near zero.", "At Zn1, Zn2 and Zn3, a coarser mesh of k-points may change the gradient by up to a quarter, or by 0.04 × 10²¹ V/m² where it is small."]}, "run_times": {"this_property": ["r²SCAN single point with electric field gradients (8 atoms, 3,584 k-points): 72 s on 4 vCPUs (Intel Xeon).", "r²SCAN single point with electric field gradients on a coarser k-mesh as a check (8 atoms, 1,690 k-points): 23 s on 4 vCPUs (Intel Xeon).", "r²SCAN single point (8 atoms, 810 k-points): 24 s on 4 vCPUs (AMD EPYC).", "Together these used 7.9 vCPU-minutes."]}}